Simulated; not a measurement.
{"formula": "BaSiTe3", "space_group": "P-1", "property": "relaxed structure and formation energy", "method": {"name": "r²SCAN+rVV10", "program": "dft", "known_error": "On compounds with a large volume per atom in our tests, it missed measured formation enthalpies by 0.06 eV per atom and volumes by 1.7% on average. Its competing phases and elements may have used one too. Put on one zero, their energies agreed within 0.13 meV per atom in nine of ten, but about one magnetic run in fifty ended in another state."}, "notes": ["A learned potential took the relaxation's first steps, and DFT finished it. No distortion of lower symmetry was looked for, except any that an order of spins or orbitals brings, so the crystal may be unstable against one.", "The values with spin–orbit coupling rest on a further run, with no atom moved. All the others leave it out.", "The hull is built from a list of measured and predicted phases of these elements, in the same method. Most of those were relaxed by a learned potential and then loosely by DFT, which in a few left the potential's cell as it was.", "A label such as Te1 counts that element's sites, in the structure's order.", "The formation energy is relative to bcc Ba, diamond Si and trigonal Te.", "Our list of phases has no other structure of this formula, so none was compared.", "Without spin–orbit coupling, a narrow gap in r²SCAN+rVV10 of a compound of Sb, Te, Hg or Tl can be too wide as well as too narrow.", "With spin–orbit coupling a gap in r²SCAN+rVV10 is usually too narrow, so it needn't be nearer the real one than the gap without."], "structure": {"cell": {"a": 5.687, "b": 7.865, "c": 8.111, "alpha": 79.79, "beta": 86.97, "gamma": 88.45}, "sites": [["Ba", "2i", 0.2344, 0.1646, 0.182], ["Si", "2i", 0.0003, 0.3271, 0.6556], ["Te", "2i", 0.2243, 0.608, 0.615], ["Te", "2i", 0.2399, 0.7026, 0.0779], ["Te", "2i", 0.2644, 0.0784, 0.6337]], "relaxed_in": "r²SCAN+rVV10", "before_relaxation": {"source": "a calculated one from the Alexandria database", "space_group": "P-1", "cell": {"a": 5.932, "b": 8.144, "c": 8.206, "alpha": 78.39, "beta": 83.79, "gamma": 87.1}, "sites": [["Ba", "2i", 0.2235, 0.1423, 0.1816], ["Si", "2i", 0.0031, 0.3267, 0.6529], ["Te", "2i", 0.2054, 0.6057, 0.614], ["Te", "2i", 0.2321, 0.7315, 0.0698], ["Te", "2i", 0.2723, 0.0853, 0.621]]}}, "values": {"formation_energy_eV_per_atom": -0.877, "energy_above_hull_meV_per_atom": 65, "cohesive_energy_eV_per_atom": 3.79, "band_gap_eV": 1.2, "gap_is_direct": true, "least_direct_gap_eV": 1.2, "density_g_per_cm3": 5.11, "volume_Å3_per_atom": 35.65, "magnetic_order": "none", "formation_energy_with_spin_orbit_eV_per_atom": -0.87, "band_gap_with_spin_orbit_eV": 1.09, "least_direct_gap_with_spin_orbit_eV": 1.1, "dimensions_of_bonding": 3, "is_polar": false, "nearest_neighbours_Å": {"Si–Te": 2.46, "Ba–Te": 3.53}, "neighbours": {"Ba": "9 Te at 3.53 to 4.17 Å and 1 Si at 4.09 Å [1 more Te at 4.61 Å]", "Si": "4 Te at 2.46 to 2.56 Å [SiTe₄ tetrahedron, angles 97 to 117°]", "Te1": "2 Si at 2.54 and 2.56 Å (83° apart) and 2 Ba at 3.61 and 4.15 Å", "Te2": "1 Si at 2.47 Å and 4 Ba at 3.53 to 4.17 Å", "Te3": "1 Si at 2.46 Å and 3 Ba (1 at 3.57, 1 at 3.62 and 1 at 3.63 Å)"}, "shortest_distances_of_other_pairs_Å": {"Si–Si": 3.37}, "lowest_mixture_of_other_formulas": [{"formula": "Ba2Si2Te5", "space_group": "Pna2_1", "share_of_atoms": 0.9, "formation_energy_eV_per_atom": -1.046, "structure_is_by_analogy": true}, {"formula": "Te", "share_of_atoms": 0.1}], "energy_above_that_mixture_meV_per_atom": 65}, "notes_on_the_results": {"notes": ["Through its 9 Te, Ba shares faces with 2 Ba, edges with 6 Ba and 3 Si, and corners with 2 Ba and 5 Si. Through its 4 Te, Si shares edges with 3 Ba and 1 Si, and corners with 5 Ba.", "No moments survive from a start with parallel spins.", "The band gap is direct, at Γ."]}, "run_times": {"relaxation_and_ground_state": ["The learned potential PET-MAD, first guess at the structure, which DFT may not use (10 atoms): 17 s on 4 vCPUs (AMD EPYC).", "r²SCAN+rVV10 single point, 2 runs (10 atoms): 6 s (18 k-points) and 56 s (24 k-points, spin-polarised) on 4 vCPUs (AMD EPYC).", "r²SCAN+rVV10 relaxation (10 atoms, 24 k-points, 10 steps): 11 s on 16 vCPUs (AMD EPYC).", "r²SCAN+rVV10 relaxation (10 atoms, 120 k-points, 2 steps): 30 s on 4 vCPUs (Intel Xeon 6975P-C).", "r²SCAN+rVV10 single point with band energies, 3 runs (10 atoms, 36 k-points): from 19 s (bands at 45 k-points) to 23 s (bands at 30 k-points) on 4 vCPUs, summing to 65 s.", "r²SCAN+rVV10+SOC single point with band energies (10 atoms, 18 k-points, bands at 13 k-points): 57 s on 4 vCPUs (Intel Xeon).", "r²SCAN+rVV10+SOC single point with band energies (10 atoms, 18 k-points, with a search for the band edges over many further k-points): 3 s on one H100 GPU.", "Together these used 18 vCPU-minutes and 3 s of an H100."]}}